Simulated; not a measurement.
{"formula": "BaLa4Au5", "space_group": "P4/mmm", "property": "electric field gradients and quadrupole couplings", "method": {"name": "r²SCAN", "program": "dft", "known_error": "These runs use's own PAW data, which differ from the ground state's."}, "notes": ["The gradients are for atoms at rest. Vzz is the tensor's principal value of largest size. A coupling is the size of eQVzz/h, for the isotope's tabulated quadrupole moment Q (Stone, IAEA, INDC(NDS)-0833, 2021). A site's number counts its element's sites in the structure's order.", "Spin–orbit coupling is left out, which can move the gradients at and beside Au. In our tests it moved some heavy elements' by next to nothing, and Bi's in Bi₂Se₃ by over half."], "caution": "Some of these results are doubtful; see the notes after them.", "values": {"sites": {"Ba": {"Vzz_1e21_V_per_m2": -7.3, "asymmetry": 0.0, "isotope": "137Ba", "quadrupole_coupling_size_MHz": 41.6, "highest_NQR_line_MHz": 20.8}, "La1": {"Vzz_1e21_V_per_m2": 2.23, "asymmetry": 0.0, "isotope": "139La", "quadrupole_coupling_size_MHz": 11.1, "highest_NQR_line_MHz": 2.38}, "La2": {"Vzz_1e21_V_per_m2": 1.36, "asymmetry": 0.0, "isotope": "139La", "quadrupole_coupling_size_MHz": 6.78, "highest_NQR_line_MHz": 1.45}, "Au1": {"Vzz_1e21_V_per_m2": 1.74, "asymmetry": 0.0, "Vzz_axis": "along c", "isotope": "197Au", "quadrupole_coupling_size_MHz": 22.9, "highest_NQR_line_MHz": 11.5}, "Au2": {"Vzz_1e21_V_per_m2": -2.79, "asymmetry": 0.0, "Vzz_axis": "along c (towards a neighbouring Au)", "isotope": "197Au", "quadrupole_coupling_size_MHz": 36.8, "highest_NQR_line_MHz": 18.4}, "Au3": {"Vzz_1e21_V_per_m2": -3.61, "asymmetry": 0.0, "Vzz_axis": "along c (towards a neighbouring Au)", "isotope": "197Au", "quadrupole_coupling_size_MHz": 47.8, "highest_NQR_line_MHz": 23.9}}}, "structure": {"cell": {"a": 3.813, "c": 19.122}, "sites": [["Ba", "1a", 0, 0, 0], ["La", "2g", 0, 0, 0.2061], ["La", "2g", 0, 0, 0.4022], ["Au", "1d", 0.5, 0.5, 0.5], ["Au", "2h", 0.5, 0.5, 0.1193], ["Au", "2h", 0.5, 0.5, 0.3039]], "relaxed_in": "r²SCAN", "starting_structure": "a calculated one from the Alexandria database"}, "ground_state": {"method": "r²SCAN", "program": "dft", "energy_above_hull_meV_per_atom": 56, "magnetic_order": "none"}, "notes_on_the_results": {"notes": ["At Au1, a coarser mesh of k-points changes the gradient by 9%.", "By Löwdin's projections in the DFT code, Au1's d orbitals hold 9.60 electrons, and dxy + dx²−y² − (dxz + dyz)/2 − dz² is −0.01, with z along the axis of Vzz; Au2's d orbitals hold 9.63 electrons, and dxy + dx²−y² − (dxz + dyz)/2 − dz² is 0.00, with z along the axis of Vzz; Au3's d orbitals hold 9.60 electrons, and dxy + dx²−y² − (dxz + dyz)/2 − dz² is 0.00, with z along the axis of Vzz. These counts move charge from anions to cations, so they compare only between sites with like neighbours, and to about 0.03 electron. A positive imbalance makes Vzz more positive, but uneven p orbitals, which aren't counted, often outweigh it.", "The gradient at Au1, Au2 and Au3 is less sure than the known error says. Those of linear gold(I) were 11 to 38% too small, and those of square-planar gold(III) up to 1.9 mm/s off, most of all where the measured one is near zero.", "At Ba, La1 and La2, a coarser mesh of k-points may change the gradient by up to a quarter, or by 0.04 × 10²¹ V/m² where it is small."]}, "run_times": {"this_property": ["r²SCAN single point with electric field gradients (10 atoms, 1,350 k-points): 3.0 min on 4 vCPUs (Intel Xeon).", "r²SCAN single point with electric field gradients on a coarser k-mesh as a check (10 atoms, 676 k-points): 86 s on 4 vCPUs (Intel Xeon).", "r²SCAN single point (10 atoms, 324 k-points): 37 s on 4 vCPUs (AMD EPYC).", "Together these used 20 vCPU-minutes."]}}